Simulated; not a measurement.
{"formula": "CuRhSiS4", "space_group": "Imma", "property": "surface energy and band edges", "of": {"face": "(0 1 1)", "termination": "half a plane of Rh, with Cu at 0.74 Å beneath it as cut"}, "method": {"name": "r²SCAN on a slab, with HSE06 for the band edges that are marked so", "program": "dft", "known_error": "In our tests on ten faces, ionisation energies were on average 0.4 eV off in HSE06 and 0.8 in r²SCAN, and up to 1.1 and 1.7 too low (MgO), and seven faces' affinities 0.3 and 0.4 eV off on average, and up to 0.9 and 1.2; the surface energy is untested."}, "notes": ["The band edges are the crystal's own, and leave out the face's states in the gap.", "The cut leaves half of one plane on each side, and a face that ends in a whole plane can have very different values.", "The cut breaks 7.4 Rh–S (2.36 Å) and 4.9 Cu–S (2.30 Å) bonds per nm², for the two new faces together.", "The slab is bare and stoichiometric. A learned potential (PET-OMat) chose its cut and starting positions, from which r²SCAN relaxed it, with its middle held. A reconstruction may have been missed.", "The remaining notes are on the crystal's structure and ground state.", "r²SCAN puts Cu's and Ag's filled d levels too high, so such a compound's gap is typically 0.6 to 1.1 eV too narrow, and can close."], "caution": "Some of these results are doubtful; see the notes after them.", "values": {"surface_energy_J_per_m2": 0.98, "ionisation_energy_eV": 4.81, "electron_affinity_eV": 3.72, "ionisation_energy_hse06_eV": 5.08, "electron_affinity_hse06_eV": 3.28, "gap_at_face_eV": 0.24, "empty_surface_states_below_conduction_bottom_eV": 0.84, "tensile_surface_stress_averaged_over_directions_N_per_m": -0.3, "outer_atoms_move_out_from_slab_middle_A": {"Rh": -0.16}}, "structure": {"cell": {"a": 6.84, "b": 6.992, "c": 9.653}, "sites": [["Cu", "4e", 0, 0.25, 0.6198], ["Rh", "4a", 0, 0, 0], ["Si", "4c", 0.25, 0.25, 0.25], ["S", "8h", 0, 0.0198, 0.2444], ["S", "8i", 0.2308, 0.25, 0.0146]], "relaxed_in": "r²SCAN", "starting_structure": "a guess, made by putting other elements into another crystal's structure, and relaxing or resizing it with learned potentials", "slab": {"atoms": 84, "thickness_A": 17.0, "surface_cell": {"a": 6.87, "b": 11.87, "gamma": 89.7}}}, "ground_state": {"method": "r²SCAN", "program": "dft", "energy_above_hull_meV_per_atom": 0, "magnetic_order": "none"}, "notes_on_the_results": {"notes": ["The band edges in HSE06 rest on its gap for the crystal, of 1.80 eV. In our tests on eight semiconductors of Ru or Ir, HSE06's gaps were 0.3 eV wider than measured on average, and r²SCAN's were the nearer in six.", "Another cut of this face, which the learned potential puts about as low or lower, wasn't calculated to the end or failed a check."]}, "run_times": {"this_property": ["The learned potential PET-OMat, first guess at the structure, which DFT may not use (14 atoms): 9 s on 4 vCPUs (AMD EPYC).", "The learned potential PET-OMat, screening and relaxations of candidate slabs, 3 runs (at most 128 atoms): from 73 s (1 face) to 13 min (12 faces) on 16 vCPUs (AMD EPYC), summing to 16 min.", "r²SCAN single point, 24 runs: from 14 s (42 atoms, 9 k-points, cell with vacuum) to 4.0 min (140 atoms, 15 k-points, cell with vacuum) on 16 vCPUs (AMD EPYC), summing to 27 min.", "r²SCAN single point, 5 runs: from 8 s (14 atoms, 45 k-points) to 28 s (28 atoms, 9 k-points, cell with vacuum) on 4 vCPUs (AMD EPYC), summing to 75 s.", "r²SCAN relaxation in a fixed cell, 10 runs (cell with vacuum): from 16 s (28 atoms, 9 k-points, 5 steps) to 4.2 min (140 atoms, 8 k-points, 6 steps) on 16 vCPUs (AMD EPYC), summing to 13 min.", "r²SCAN single point with band energies, 2 runs (15 k-points, bands at 17 k-points, cell with vacuum): 97 s (84 atoms) and 8.1 min (140 atoms) on 16 vCPUs (AMD EPYC).", "r²SCAN single point with band energies, 2 runs (14 atoms, bands at 1 k-point): 7 s (3×3×3 k-mesh) and 9 s (4×4×4 k-mesh) on 4 vCPUs (AMD EPYC).", "HSE06 single point with band energies (14 atoms, 4×4×4 k-mesh, bands at 1 k-point): 34 s on 16 vCPUs (AMD EPYC).", "HSE06 single point, 4 runs (cell with vacuum): from 83 s (28 atoms, 9 k-points) to 8.9 min (84 atoms, 6 k-points) on 16 vCPUs (AMD EPYC), summing to 17 min.", "Together these used 22 vCPU-hours.", "These runs were for 6 cuts of its faces together."]}}